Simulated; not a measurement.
{"material": "amorphous La₀.₈Mg₀.₂O₁.₄ on GaN", "family": "amorphous insulators on GaN and silicon carbide", "design": {"channel": "GaN", "host": "La", "guest": "Mg", "share": 0.2, "nitrogen": 0}, "what": "one periodic stack of amorphous La₀.₈Mg₀.₂O₁.₄ and GaN(0001), with two interfaces", "formula": "Ga120La32Mg8H18N120O65", "method": "Quenched from the melt with the learned potential PET-MAD, and partly relaxed in r²SCAN with the channel's inner planes held. The barriers use this stack's line-up, HSE06 edges for the channel, and dielectric-dependent PBE0 edges for the vibrating glass. The channel is two mirrored halves, whose backs are capped with hydrogen and face each other across a gap.", "check_against_measurements": {"summary": "Barriers for holes were compared with 18 photoemission values from three groups, mostly of simple oxides on GaN. A change of insulator within one group's values was 0.63 eV off, against 1.03 eV for predicting no change, but among the metal oxides alone it was hardly better than predicting no change. Barriers for electrons failed the same check (1.6 eV off, no better than no change), and oxynitrides, the interface's own dipole and the other properties are unchecked.", "properties": {"barrier for holes": {"bar": "missed, with an error in a change of 0.63 eV, where 0.5 was allowed and predicting no change gives 1.03", "least_change_taken_as_resolved": "0.65 eV"}}, "failed": {"barrier for electrons": "an error in a change of 1.63 eV, against a bar of 0.50 and 1.60 for predicting no change"}}, "known_limit": "Against 12 measured cases on GaN and SiC, ten of this method's conduction edges were within about 0.8 eV, as often high as low. MgO's was about 3 eV too low, and that of an oxide of Al and Ti 1.5 eV too high. So a change in the barrier for electrons between insulators was no better than predicting none.", "caveats": ["By our own rule, a cell is partly crystallised if its cations' strongest Bragg peak is over half a perfect crystal's. Glassy ones have 0.15 to 0.4 of it, and some lie between.", "The hybrid's gaps of these glasses can miss those of real films by about 2 eV either way. Silica's is 9.9 eV against a measured 8.9 (Afanas'ev and Stesmans, 2000), and MgO's barriers on GaN are 2.3 eV for holes and 0.1 for electrons, against a measured 1.2 and 2.8 (Supardan and colleagues, 2019)."], "against_photoemission": "This very pair wasn't compared. In the check's La₂O₃ on GaN, the barrier for holes is 0.97 eV below one group's measured value. This design may miss by another amount.", "quench_ps": 13.8, "partly_crystallised": false, "strongest_bragg_peak_of_the_cations": 0.239, "barriers_ev": {"electrons": 1.794, "holes": 0.244}, "r2scan_gap_at_one_k_point_ev": 1.967, "largest_force_left_ev_angstrom": 0.093, "structure_from_learned_potential": {"lattice_angstrom": [[9.567, 5.524, 0.0], [-9.567, 5.524, 0.0], [0.0, 0.0, 47.539]], "sites_fractional": [["Ga", 0.0055, 0.4997, 0.5831], ["Ga", 0.1705, 0.8347, 0.5919], ["Ga", 0.9995, 0.9907, 0.5933], ["Ga", 0.1683, 0.3265, 0.5913], ["Ga", 0.3511, 0.6633, 0.5889], ["Ga", 0.3313, 0.1655, 0.5921], ["Ga", 0.5018, 0.5152, 0.5875], ["Ga", 0.6526, 0.8164, 0.5885], ["Ga", 0.5013, 0.9974, 0.592], ["Ga", 0.6656, 0.3325, 0.5834], ["Ga", 0.8304, 0.6631, 0.592], ["Ga", 0.8296, 0.1655, 0.5923], ["N", 0.177, 0.6662, 0.5787], ["N", 0.3371, 0.0016, 0.5776], ["N", 0.1627, 0.1595, 0.5771], ["N", 0.3263, 0.49, 0.5747], ["N", 0.4999, 0.8363, 0.575], ["N", 0.5007, 0.3404, 0.5784], ["N", 0.6739, 0.6664, 0.5741], ["N", 0.827, 0.993, 0.5803], ["N", 0.665, 0.1654, 0.5766], ["N", 0.8365, 0.4987, 0.5768], ["N", 0.9995, 0.8252, 0.5774], ["N", 0.0001, 0.3288, 0.5774], ["Ga", 0.1703, 0.6696, 0.5353], ["Ga", 0.3341, 0.0005, 0.5364], ["Ga", 0.1658, 0.165, 0.5362], ["Ga", 0.3314, 0.4983, 0.5343], ["Ga", 0.5003, 0.8345, 0.5345], ["Ga", 0.4974, 0.3334, 0.5352], ["Ga", 0.6683, 0.6672, 0.534], ["Ga", 0.8334, 0.9987, 0.5369], ["Ga", 0.6662, 0.1641, 0.535], ["Ga", 0.8336, 0.5019, 0.5342], ["Ga", 0.0001, 0.833, 0.5364], ["Ga", 0.0004, 0.3305, 0.5352], ["N", 0.0, 0.5, 0.5221], ["N", 0.1667, 0.8333, 0.5221], ["N", 0.0, 0.0, 0.5221], ["N", 0.1667, 0.3333, 0.5221], ["N", 0.3333, 0.6667, 0.5221], ["N", 0.3333, 0.1667, 0.5221], ["N", 0.5, 0.5, 0.5221], ["N", 0.6667, 0.8333, 0.5221], ["N", 0.5, 0.0, 0.5221], ["N", 0.6667, 0.3333, 0.5221], ["N", 0.8333, 0.6667, 0.5221], ["N", 0.8333, 0.1667, 0.5221], ["Ga", 0.0, 0.5, 0.4809], ["Ga", 0.1667, 0.8333, 0.4809], ["Ga", 0.0, 0.0, 0.4809], ["Ga", 0.1667, 0.3333, 0.4809], ["Ga", 0.3333, 0.6667, 0.4809], ["Ga", 0.3333, 0.1667, 0.4809], ["Ga", 0.5, 0.5, 0.4809], ["Ga", 0.6667, 0.8333, 0.4809], ["Ga", 0.5, 0.0, 0.4809], ["Ga", 0.6667, 0.3333, 0.4809], ["Ga", 0.8333, 0.6667, 0.4809], ["Ga", 0.8333, 0.1667, 0.4809], ["N", 0.1667, 0.6667, 0.4675], ["N", 0.3333, 1.0, 0.4675], ["N", 0.1667, 0.1667, 0.4675], ["N", 0.3333, 0.5, 0.4675], ["N", 0.5, 0.8333, 0.4675], ["N", 0.5, 0.3333, 0.4675], ["N", 0.6667, 0.6667, 0.4675], ["N", 0.8333, 1.0, 0.4675], ["N", 0.6667, 0.1667, 0.4675], ["N", 0.8333, 0.5, 0.4675], ["N", 0.0, 0.8333, 0.4675], ["N", 1.0, 0.3333, 0.4675], ["Ga", 0.1667, 0.6667, 0.4263], ["Ga", 0.3333, 1.0, 0.4263], ["Ga", 0.1667, 0.1667, 0.4263], ["Ga", 0.3333, 0.5, 0.4263], ["Ga", 0.5, 0.8333, 0.4263], ["Ga", 0.5, 0.3333, 0.4263], ["Ga", 0.6667, 0.6667, 0.4263], ["Ga", 0.8333, 1.0, 0.4263], ["Ga", 0.6667, 0.1667, 0.4263], ["Ga", 0.8333, 0.5, 0.4263], ["Ga", 0.0, 0.8333, 0.4263], ["Ga", 1.0, 0.3333, 0.4263], ["N", 0.0, 0.5, 0.4128], ["N", 0.1667, 0.8333, 0.4128], ["N", 0.0, 0.0, 0.4128], ["N", 0.1667, 0.3333, 0.4128], ["N", 0.3333, 0.6667, 0.4128], ["N", 0.3333, 0.1667, 0.4128], ["N", 0.5, 0.5, 0.4128], ["N", 0.6667, 0.8333, 0.4128], ["N", 0.5, 0.0, 0.4128], ["N", 0.6667, 0.3333, 0.4128], ["N", 0.8333, 0.6667, 0.4128], ["N", 0.8333, 0.1667, 0.4128], ["Ga", 0.0, 0.5, 0.3717], ["Ga", 0.1667, 0.8333, 0.3717], ["Ga", 0.0, 0.0, 0.3717], ["Ga", 0.1667, 0.3333, 0.3717], ["Ga", 0.3333, 0.6667, 0.3717], ["Ga", 0.3333, 0.1667, 0.3717], ["Ga", 0.5, 0.5, 0.3717], ["Ga", 0.6667, 0.8333, 0.3717], ["Ga", 0.5, 0.0, 0.3717], ["Ga", 0.6667, 0.3333, 0.3717], ["Ga", 0.8333, 0.6667, 0.3717], ["Ga", 0.8333, 0.1667, 0.3717], ["N", 0.1667, 0.6667, 0.3582], ["N", 0.3333, 1.0, 0.3582], ["N", 0.1667, 0.1667, 0.3582], ["N", 0.3333, 0.5, 0.3582], ["N", 0.5, 0.8333, 0.3582], ["N", 0.5, 0.3333, 0.3582], ["N", 0.6667, 0.6667, 0.3582], ["N", 0.8333, 1.0, 0.3582], ["N", 0.6667, 0.1667, 0.3582], ["N", 0.8333, 0.5, 0.3582], ["N", 0.0, 0.8333, 0.3582], ["N", 1.0, 0.3333, 0.3582], ["H", 0.3333, 1.0, 0.3367], ["H", 0.1667, 0.1667, 0.3367], ["H", 0.3333, 0.5, 0.3367], ["H", 0.5, 0.8333, 0.3367], ["H", 0.6667, 0.6667, 0.3367], ["H", 0.6667, 0.1667, 0.3367], ["H", 0.8333, 0.5, 0.3367], ["H", 0.0, 0.8333, 0.3367], ["H", 1.0, 0.3333, 0.3367], ["Ga", 0.9966, 0.4934, 0.0018], ["Ga", 0.1641, 0.8359, 0.0019], ["Ga", 0.9999, 0.0007, 0.9984], ["Ga", 0.1691, 0.334, 0.9972], ["Ga", 0.3284, 0.6683, 0.9996], ["Ga", 0.3319, 0.1603, 0.9986], ["Ga", 0.4959, 0.4975, 0.9992], ["Ga", 0.6615, 0.8243, 0.9964], ["Ga", 0.5094, 0.0045, 0.0005], ["Ga", 0.6672, 0.3405, 0.9966], ["Ga", 0.8428, 0.6689, 0.0023], ["Ga", 0.8335, 0.1661, 0.0081], ["N", 0.1626, 0.6656, 0.014], ["N", 0.3382, 0.9993, 0.0136], ["N", 0.1669, 0.1669, 0.0123], ["N", 0.332, 0.5025, 0.0126], ["N", 0.5015, 0.832, 0.0126], ["N", 0.4973, 0.3312, 0.0123], ["N", 0.6675, 0.6632, 0.012], ["N", 0.8273, 0.9943, 0.0121], ["N", 0.6702, 0.175, 0.0133], ["N", 0.8314, 0.4963, 0.0144], ["N", 0.0013, 0.84, 0.015], ["N", 0.0038, 0.3297, 0.0142], ["Ga", 0.1668, 0.667, 0.0549], ["Ga", 0.3339, 0.0005, 0.0546], ["Ga", 0.1671, 0.167, 0.0536], ["Ga", 0.3332, 0.5002, 0.054], ["Ga", 0.5004, 0.8327, 0.054], ["Ga", 0.4996, 0.333, 0.0537], ["Ga", 0.6662, 0.666, 0.054], ["Ga", 0.8326, 0.9964, 0.0548], ["Ga", 0.6651, 0.1684, 0.0553], ["Ga", 0.8323, 0.4987, 0.0549], ["Ga", 0.0005, 0.8346, 0.0554], ["Ga", 0.0031, 0.3348, 0.0557], ["N", 0.0, 0.5, 0.0681], ["N", 0.1667, 0.8333, 0.0681], ["N", 0.0, 0.0, 0.0681], ["N", 0.1667, 0.3333, 0.0681], ["N", 0.3333, 0.6667, 0.0681], ["N", 0.3333, 0.1667, 0.0681], ["N", 0.5, 0.5, 0.0681], ["N", 0.6667, 0.8333, 0.0681], ["N", 0.5, 0.0, 0.0681], ["N", 0.6667, 0.3333, 0.0681], ["N", 0.8333, 0.6667, 0.0681], ["N", 0.8333, 0.1667, 0.0681], ["Ga", 0.0, 0.5, 0.1093], ["Ga", 0.1667, 0.8333, 0.1093], ["Ga", 0.0, 0.0, 0.1093], ["Ga", 0.1667, 0.3333, 0.1093], ["Ga", 0.3333, 0.6667, 0.1093], ["Ga", 0.3333, 0.1667, 0.1093], ["Ga", 0.5, 0.5, 0.1093], ["Ga", 0.6667, 0.8333, 0.1093], ["Ga", 0.5, 0.0, 0.1093], ["Ga", 0.6667, 0.3333, 0.1093], ["Ga", 0.8333, 0.6667, 0.1093], ["Ga", 0.8333, 0.1667, 0.1093], ["N", 0.1667, 0.6667, 0.1227], ["N", 0.3333, 1.0, 0.1227], ["N", 0.1667, 0.1667, 0.1227], ["N", 0.3333, 0.5, 0.1227], ["N", 0.5, 0.8333, 0.1227], ["N", 0.5, 0.3333, 0.1227], ["N", 0.6667, 0.6667, 0.1227], ["N", 0.8333, 1.0, 0.1227], ["N", 0.6667, 0.1667, 0.1227], ["N", 0.8333, 0.5, 0.1227], ["N", 0.0, 0.8333, 0.1227], ["N", 1.0, 0.3333, 0.1227], ["Ga", 0.1667, 0.6667, 0.1639], ["Ga", 0.3333, 1.0, 0.1639], ["Ga", 0.1667, 0.1667, 0.1639], ["Ga", 0.3333, 0.5, 0.1639], ["Ga", 0.5, 0.8333, 0.1639], ["Ga", 0.5, 0.3333, 0.1639], ["Ga", 0.6667, 0.6667, 0.1639], ["Ga", 0.8333, 1.0, 0.1639], ["Ga", 0.6667, 0.1667, 0.1639], ["Ga", 0.8333, 0.5, 0.1639], ["Ga", 0.0, 0.8333, 0.1639], ["Ga", 1.0, 0.3333, 0.1639], ["N", 0.0, 0.5, 0.1774], ["N", 0.1667, 0.8333, 0.1774], ["N", 0.0, 0.0, 0.1774], ["N", 0.1667, 0.3333, 0.1774], ["N", 0.3333, 0.6667, 0.1774], ["N", 0.3333, 0.1667, 0.1774], ["N", 0.5, 0.5, 0.1774], ["N", 0.6667, 0.8333, 0.1774], ["N", 0.5, 0.0, 0.1774], ["N", 0.6667, 0.3333, 0.1774], ["N", 0.8333, 0.6667, 0.1774], ["N", 0.8333, 0.1667, 0.1774], ["Ga", 0.0, 0.5, 0.2185], ["Ga", 0.1667, 0.8333, 0.2185], ["Ga", 0.0, 0.0, 0.2185], ["Ga", 0.1667, 0.3333, 0.2185], ["Ga", 0.3333, 0.6667, 0.2185], ["Ga", 0.3333, 0.1667, 0.2185], ["Ga", 0.5, 0.5, 0.2185], ["Ga", 0.6667, 0.8333, 0.2185], ["Ga", 0.5, 0.0, 0.2185], ["Ga", 0.6667, 0.3333, 0.2185], ["Ga", 0.8333, 0.6667, 0.2185], ["Ga", 0.8333, 0.1667, 0.2185], ["N", 0.1667, 0.6667, 0.232], ["N", 0.3333, 1.0, 0.232], ["N", 0.1667, 0.1667, 0.232], ["N", 0.3333, 0.5, 0.232], ["N", 0.5, 0.8333, 0.232], ["N", 0.5, 0.3333, 0.232], ["N", 0.6667, 0.6667, 0.232], ["N", 0.8333, 1.0, 0.232], ["N", 0.6667, 0.1667, 0.232], ["N", 0.8333, 0.5, 0.232], ["N", 0.0, 0.8333, 0.232], ["N", 1.0, 0.3333, 0.232], ["H", 0.3333, 1.0, 0.2534], ["H", 0.1667, 0.1667, 0.2534], ["H", 0.3333, 0.5, 0.2534], ["H", 0.5, 0.8333, 0.2534], ["H", 0.6667, 0.6667, 0.2534], ["H", 0.6667, 0.1667, 0.2534], ["H", 0.8333, 0.5, 0.2534], ["H", 0.0, 0.8333, 0.2534], ["H", 1.0, 0.3333, 0.2534], ["O", 0.3675, 0.5507, 0.792], ["O", 0.1839, 0.3479, 0.9586], ["La", 0.1677, 0.9402, 0.8249], ["La", 0.5313, 0.5714, 0.6626], ["O", 0.8606, 0.7108, 0.8311], ["La", 0.3802, 0.5221, 0.736], ["O", 0.6592, 0.3577, 0.9581], ["O", 0.5305, 0.0163, 0.9618], ["O", 0.3316, 0.9392, 0.9152], ["O", 0.5452, 0.8043, 0.89], ["O", 0.5604, 0.0118, 0.7943], ["Mg", 0.1593, 0.1565, 0.6495], ["O", 0.8589, 0.4459, 0.7888], ["O", 0.8277, 0.2006, 0.6296], ["La", 0.7216, 0.0056, 0.6622], ["O", 0.3238, 0.1456, 0.9597], ["O", 0.0155, 0.976, 0.631], ["O", 0.5914, 0.5391, 0.7117], ["O", 0.0665, 0.3481, 0.8043], ["O", 0.3202, 0.6941, 0.9603], ["La", 0.737, 0.7941, 0.722], ["La", 0.7073, 0.5855, 0.9381], ["O", 0.1225, 0.8463, 0.8692], ["La", 0.0794, 0.8114, 0.7425], ["La", 0.4351, 0.6417, 0.9292], ["O", 0.0584, 0.529, 0.8515], ["O", 0.7031, 0.8743, 0.8267], ["O", 0.7952, 0.2189, 0.9092], ["La", 0.5676, 0.965, 0.8451], ["O", 0.2696, 0.2747, 0.7455], ["La", 0.0326, 0.3774, 0.9252], ["O", 0.2609, 0.3056, 0.8484], ["O", 0.4996, 0.6584, 0.6143], ["O", 0.8729, 0.1633, 0.759], ["O", 0.3378, 0.1748, 0.63], ["La", 0.9077, 0.6043, 0.8696], ["La", 0.3815, 0.1421, 0.7231], ["O", 0.7856, 0.6313, 0.629], ["O", 0.3902, 0.1649, 0.8185], ["Mg", 0.3444, 0.877, 0.952], ["La", 0.2512, 0.756, 0.8845], ["O", 0.1776, 0.8317, 0.6299], ["La", 0.6164, 0.6553, 0.7975], ["La", 0.894, 0.0912, 0.8034], ["O", 0.4823, 0.494, 0.9591], ["O", 0.0462, 0.1505, 0.9084], ["La", 0.0414, 0.1492, 0.7155], ["Mg", 0.3319, 0.3119, 0.9452], ["La", 0.5473, 0.1684, 0.9258], ["Mg", 0.0386, 0.6528, 0.9502], ["Mg", 0.925, 0.3891, 0.8248], ["Mg", 0.7528, 0.251, 0.8706], ["La", 0.9821, 0.7686, 0.6577], ["La", 0.1862, 0.6404, 0.6972], ["La", 0.7024, 0.7426, 0.8666], ["O", 0.9847, 0.0015, 0.9601], ["La", 0.3511, 0.7869, 0.7825], ["O", 0.7512, 0.3959, 0.8459], ["La", 0.2914, 0.2876, 0.7958], ["O", 0.184, 0.3368, 0.6296], ["O", 0.9723, 0.9068, 0.7177], ["O", 0.0218, 0.5691, 0.662], ["O", 0.694, 0.7842, 0.6718], ["O", 0.847, 0.8216, 0.9078], ["O", 0.5619, 0.7739, 0.7541], ["O", 0.1138, 0.7648, 0.7914], ["O", 0.2521, 0.4866, 0.897], ["O", 0.5233, 0.9802, 0.6296], ["O", 0.1838, 0.8457, 0.6929], ["La", 0.6243, 0.0383, 0.741], ["O", 0.5553, 0.4261, 0.7817], ["O", 0.3758, 0.5931, 0.6892], ["O", 0.2488, 0.15, 0.6866], ["O", 0.5227, 0.0677, 0.6958], ["O", 0.8871, 0.6728, 0.9649], ["O", 0.55, 0.1448, 0.8735], ["O", 0.9961, 0.4735, 0.964], ["O", 0.3448, 0.7823, 0.8351], ["O", 0.6123, 0.2404, 0.7488], ["Mg", 0.2102, 0.2848, 0.8879], ["O", 0.3309, 0.9504, 0.7507], ["La", 0.2625, 0.514, 0.8389], ["La", 0.6154, 0.2512, 0.8003], ["O", 0.9639, 0.5762, 0.7294], ["O", 0.6722, 0.5261, 0.8908], ["O", 0.2381, 0.6224, 0.7462], ["O", 0.821, 0.6943, 0.7653], ["La", 0.7262, 0.4786, 0.7415], ["La", 0.4963, 0.3386, 0.8628], ["La", 0.1354, 0.99, 0.9262], ["O", 0.361, 0.2638, 0.9061], ["O", 0.9794, 0.1432, 0.6704], ["O", 0.0889, 0.0623, 0.7995], ["O", 0.1644, 0.8415, 0.963], ["La", 0.3606, 0.0097, 0.6578], ["O", 0.0774, 0.3808, 0.7096], ["Mg", 0.9095, 0.6427, 0.7977], ["O", 0.6533, 0.7972, 0.9574], ["La", 0.015, 0.4164, 0.7578], ["La", 0.8197, 0.9926, 0.928], ["La", 0.0185, 0.3586, 0.6566], ["O", 0.0477, 0.612, 0.911], ["O", 0.7634, 0.0095, 0.7094], ["O", 0.7958, 0.1833, 0.8354], ["O", 0.5216, 0.5575, 0.8421]]}, "structure_after_r2scan": {"lattice_angstrom": [[9.567, 5.524, 0.0], [-9.567, 5.524, 0.0], [0.0, 0.0, 47.539]], "sites_fractional": [["Ga", 0.006, 0.501, 0.5846], ["Ga", 0.1712, 0.8379, 0.5921], ["Ga", 0.9968, 0.992, 0.5933], ["Ga", 0.1687, 0.3288, 0.5918], ["Ga", 0.352, 0.6649, 0.59], ["Ga", 0.3306, 0.1656, 0.5925], ["Ga", 0.5037, 0.5165, 0.5891], ["Ga", 0.6511, 0.816, 0.5883], ["Ga", 0.4997, 0.9974, 0.593], ["Ga", 0.6665, 0.3344, 0.5847], ["Ga", 0.8284, 0.6614, 0.5914], ["Ga", 0.8292, 0.1658, 0.5918], ["N", 0.1772, 0.6679, 0.5791], ["N", 0.3373, 0.0033, 0.5773], ["N", 0.1618, 0.1604, 0.5774], ["N", 0.3288, 0.4927, 0.5753], ["N", 0.4989, 0.8361, 0.575], ["N", 0.501, 0.341, 0.5785], ["N", 0.6726, 0.6665, 0.5739], ["N", 0.8254, 0.9929, 0.5794], ["N", 0.6644, 0.1666, 0.5767], ["N", 0.8375, 0.4987, 0.5762], ["N", 0.9983, 0.8269, 0.5775], ["N", 0.0007, 0.3306, 0.5772], ["Ga", 0.1705, 0.6696, 0.536], ["Ga", 0.3345, 0.0009, 0.5367], ["Ga", 0.1656, 0.1652, 0.5367], ["Ga", 0.3319, 0.4987, 0.535], ["Ga", 0.5, 0.8346, 0.5349], ["Ga", 0.4976, 0.3338, 0.5359], ["Ga", 0.6679, 0.667, 0.5342], ["Ga", 0.8328, 0.9985, 0.537], ["Ga", 0.6658, 0.1644, 0.5356], ["Ga", 0.8338, 0.5015, 0.5345], ["Ga", 0.9998, 0.8333, 0.5367], ["Ga", 0.0006, 0.3313, 0.5356], ["N", 0.0, 0.5, 0.5221], ["N", 0.1667, 0.8333, 0.5221], ["N", 0.0, 0.0, 0.5221], ["N", 0.1667, 0.3333, 0.5221], ["N", 0.3333, 0.6667, 0.5221], ["N", 0.3333, 0.1667, 0.5221], ["N", 0.5, 0.5, 0.5221], ["N", 0.6667, 0.8333, 0.5221], ["N", 0.5, 0.0, 0.5221], ["N", 0.6667, 0.3333, 0.5221], ["N", 0.8333, 0.6667, 0.5221], ["N", 0.8333, 0.1667, 0.5221], ["Ga", 0.0, 0.5, 0.4809], ["Ga", 0.1667, 0.8333, 0.4809], ["Ga", 0.0, 0.0, 0.4809], ["Ga", 0.1667, 0.3333, 0.4809], ["Ga", 0.3333, 0.6667, 0.4809], ["Ga", 0.3333, 0.1667, 0.4809], ["Ga", 0.5, 0.5, 0.4809], ["Ga", 0.6667, 0.8333, 0.4809], ["Ga", 0.5, 0.0, 0.4809], ["Ga", 0.6667, 0.3333, 0.4809], ["Ga", 0.8333, 0.6667, 0.4809], ["Ga", 0.8333, 0.1667, 0.4809], ["N", 0.1667, 0.6667, 0.4675], ["N", 0.3333, 1.0, 0.4675], ["N", 0.1667, 0.1667, 0.4675], ["N", 0.3333, 0.5, 0.4675], ["N", 0.5, 0.8333, 0.4675], ["N", 0.5, 0.3333, 0.4675], ["N", 0.6667, 0.6667, 0.4675], ["N", 0.8333, 1.0, 0.4675], ["N", 0.6667, 0.1667, 0.4675], ["N", 0.8333, 0.5, 0.4675], ["N", 0.0, 0.8333, 0.4675], ["N", 1.0, 0.3333, 0.4675], ["Ga", 0.1667, 0.6667, 0.4263], ["Ga", 0.3333, 1.0, 0.4263], ["Ga", 0.1667, 0.1667, 0.4263], ["Ga", 0.3333, 0.5, 0.4263], ["Ga", 0.5, 0.8333, 0.4263], ["Ga", 0.5, 0.3333, 0.4263], ["Ga", 0.6667, 0.6667, 0.4263], ["Ga", 0.8333, 1.0, 0.4263], ["Ga", 0.6667, 0.1667, 0.4263], ["Ga", 0.8333, 0.5, 0.4263], ["Ga", 0.0, 0.8333, 0.4263], ["Ga", 1.0, 0.3333, 0.4263], ["N", 0.0, 0.5, 0.4128], ["N", 0.1667, 0.8333, 0.4128], ["N", 0.0, 0.0, 0.4128], ["N", 0.1667, 0.3333, 0.4128], ["N", 0.3333, 0.6667, 0.4128], ["N", 0.3333, 0.1667, 0.4128], ["N", 0.5, 0.5, 0.4128], ["N", 0.6667, 0.8333, 0.4128], ["N", 0.5, 0.0, 0.4128], ["N", 0.6667, 0.3333, 0.4128], ["N", 0.8333, 0.6667, 0.4128], ["N", 0.8333, 0.1667, 0.4128], ["Ga", 0.0, 0.5, 0.3717], ["Ga", 0.1667, 0.8333, 0.3717], ["Ga", 0.0, 0.0, 0.3717], ["Ga", 0.1667, 0.3333, 0.3717], ["Ga", 0.3333, 0.6667, 0.3717], ["Ga", 0.3333, 0.1667, 0.3717], ["Ga", 0.5, 0.5, 0.3717], ["Ga", 0.6667, 0.8333, 0.3717], ["Ga", 0.5, 0.0, 0.3717], ["Ga", 0.6667, 0.3333, 0.3717], ["Ga", 0.8333, 0.6667, 0.3717], ["Ga", 0.8333, 0.1667, 0.3717], ["N", 0.1667, 0.6667, 0.3582], ["N", 0.3333, 1.0, 0.3582], ["N", 0.1667, 0.1667, 0.3582], ["N", 0.3333, 0.5, 0.3582], ["N", 0.5, 0.8333, 0.3582], ["N", 0.5, 0.3333, 0.3582], ["N", 0.6667, 0.6667, 0.3582], ["N", 0.8333, 1.0, 0.3582], ["N", 0.6667, 0.1667, 0.3582], ["N", 0.8333, 0.5, 0.3582], ["N", 0.0, 0.8333, 0.3582], ["N", 1.0, 0.3333, 0.3582], ["H", 0.3333, 1.0, 0.3367], ["H", 0.1667, 0.1667, 0.3367], ["H", 0.3333, 0.5, 0.3367], ["H", 0.5, 0.8333, 0.3367], ["H", 0.6667, 0.6667, 0.3367], ["H", 0.6667, 0.1667, 0.3367], ["H", 0.8333, 0.5, 0.3367], ["H", 0.0, 0.8333, 0.3367], ["H", 1.0, 0.3333, 0.3367], ["Ga", 0.9972, 0.4956, 0.0018], ["Ga", 0.164, 0.8386, 0.0019], ["Ga", 0.0002, 0.0035, 0.9978], ["Ga", 0.1693, 0.3357, 0.9975], ["Ga", 0.3294, 0.671, 0.9993], ["Ga", 0.3327, 0.163, 0.998], ["Ga", 0.4964, 0.5007, 0.9991], ["Ga", 0.6635, 0.8282, 0.9966], ["Ga", 0.5112, 0.0076, 0.0006], ["Ga", 0.6676, 0.3437, 0.9968], ["Ga", 0.8432, 0.6711, 0.0025], ["Ga", 0.834, 0.1684, 0.0077], ["N", 0.1635, 0.6682, 0.014], ["N", 0.3389, 0.0018, 0.0135], ["N", 0.1677, 0.1685, 0.0124], ["N", 0.3325, 0.5052, 0.0127], ["N", 0.5025, 0.8346, 0.0128], ["N", 0.4975, 0.334, 0.0124], ["N", 0.6683, 0.6658, 0.0123], ["N", 0.8284, 0.997, 0.0126], ["N", 0.6713, 0.178, 0.0136], ["N", 0.8325, 0.4986, 0.0146], ["N", 0.0017, 0.8428, 0.015], ["N", 0.0042, 0.3318, 0.0143], ["Ga", 0.167, 0.6674, 0.0546], ["Ga", 0.334, 0.001, 0.0543], ["Ga", 0.1671, 0.167, 0.0534], ["Ga", 0.3332, 0.5007, 0.0538], ["Ga", 0.5005, 0.833, 0.0538], ["Ga", 0.4994, 0.3333, 0.0535], ["Ga", 0.6661, 0.6661, 0.0538], ["Ga", 0.8327, 0.9967, 0.0545], ["Ga", 0.6653, 0.1688, 0.0551], ["Ga", 0.8323, 0.4989, 0.0548], ["Ga", 0.0006, 0.8351, 0.0552], ["Ga", 0.0031, 0.3349, 0.0555], ["N", 0.0, 0.5, 0.0681], ["N", 0.1667, 0.8333, 0.0681], ["N", 0.0, 0.0, 0.0681], ["N", 0.1667, 0.3333, 0.0681], ["N", 0.3333, 0.6667, 0.0681], ["N", 0.3333, 0.1667, 0.0681], ["N", 0.5, 0.5, 0.0681], ["N", 0.6667, 0.8333, 0.0681], ["N", 0.5, 0.0, 0.0681], ["N", 0.6667, 0.3333, 0.0681], ["N", 0.8333, 0.6667, 0.0681], ["N", 0.8333, 0.1667, 0.0681], ["Ga", 0.0, 0.5, 0.1093], ["Ga", 0.1667, 0.8333, 0.1093], ["Ga", 0.0, 0.0, 0.1093], ["Ga", 0.1667, 0.3333, 0.1093], ["Ga", 0.3333, 0.6667, 0.1093], ["Ga", 0.3333, 0.1667, 0.1093], ["Ga", 0.5, 0.5, 0.1093], ["Ga", 0.6667, 0.8333, 0.1093], ["Ga", 0.5, 0.0, 0.1093], ["Ga", 0.6667, 0.3333, 0.1093], ["Ga", 0.8333, 0.6667, 0.1093], ["Ga", 0.8333, 0.1667, 0.1093], ["N", 0.1667, 0.6667, 0.1227], ["N", 0.3333, 1.0, 0.1227], ["N", 0.1667, 0.1667, 0.1227], ["N", 0.3333, 0.5, 0.1227], ["N", 0.5, 0.8333, 0.1227], ["N", 0.5, 0.3333, 0.1227], ["N", 0.6667, 0.6667, 0.1227], ["N", 0.8333, 1.0, 0.1227], ["N", 0.6667, 0.1667, 0.1227], ["N", 0.8333, 0.5, 0.1227], ["N", 0.0, 0.8333, 0.1227], ["N", 1.0, 0.3333, 0.1227], ["Ga", 0.1667, 0.6667, 0.1639], ["Ga", 0.3333, 1.0, 0.1639], ["Ga", 0.1667, 0.1667, 0.1639], ["Ga", 0.3333, 0.5, 0.1639], ["Ga", 0.5, 0.8333, 0.1639], ["Ga", 0.5, 0.3333, 0.1639], ["Ga", 0.6667, 0.6667, 0.1639], ["Ga", 0.8333, 1.0, 0.1639], ["Ga", 0.6667, 0.1667, 0.1639], ["Ga", 0.8333, 0.5, 0.1639], ["Ga", 0.0, 0.8333, 0.1639], ["Ga", 1.0, 0.3333, 0.1639], ["N", 0.0, 0.5, 0.1774], ["N", 0.1667, 0.8333, 0.1774], ["N", 0.0, 0.0, 0.1774], ["N", 0.1667, 0.3333, 0.1774], ["N", 0.3333, 0.6667, 0.1774], ["N", 0.3333, 0.1667, 0.1774], ["N", 0.5, 0.5, 0.1774], ["N", 0.6667, 0.8333, 0.1774], ["N", 0.5, 0.0, 0.1774], ["N", 0.6667, 0.3333, 0.1774], ["N", 0.8333, 0.6667, 0.1774], ["N", 0.8333, 0.1667, 0.1774], ["Ga", 0.0, 0.5, 0.2185], ["Ga", 0.1667, 0.8333, 0.2185], ["Ga", 0.0, 0.0, 0.2185], ["Ga", 0.1667, 0.3333, 0.2185], ["Ga", 0.3333, 0.6667, 0.2185], ["Ga", 0.3333, 0.1667, 0.2185], ["Ga", 0.5, 0.5, 0.2185], ["Ga", 0.6667, 0.8333, 0.2185], ["Ga", 0.5, 0.0, 0.2185], ["Ga", 0.6667, 0.3333, 0.2185], ["Ga", 0.8333, 0.6667, 0.2185], ["Ga", 0.8333, 0.1667, 0.2185], ["N", 0.1667, 0.6667, 0.232], ["N", 0.3333, 1.0, 0.232], ["N", 0.1667, 0.1667, 0.232], ["N", 0.3333, 0.5, 0.232], ["N", 0.5, 0.8333, 0.232], ["N", 0.5, 0.3333, 0.232], ["N", 0.6667, 0.6667, 0.232], ["N", 0.8333, 1.0, 0.232], ["N", 0.6667, 0.1667, 0.232], ["N", 0.8333, 0.5, 0.232], ["N", 0.0, 0.8333, 0.232], ["N", 1.0, 0.3333, 0.232], ["H", 0.3333, 1.0, 0.2534], ["H", 0.1667, 0.1667, 0.2534], ["H", 0.3333, 0.5, 0.2534], ["H", 0.5, 0.8333, 0.2534], ["H", 0.6667, 0.6667, 0.2534], ["H", 0.6667, 0.1667, 0.2534], ["H", 0.8333, 0.5, 0.2534], ["H", 0.0, 0.8333, 0.2534], ["H", 1.0, 0.3333, 0.2534], ["O", 0.374, 0.5758, 0.7924], ["O", 0.1814, 0.3479, 0.9592], ["La", 0.1597, 0.9521, 0.8266], ["La", 0.5458, 0.5717, 0.666], ["O", 0.8904, 0.7405, 0.832], ["La", 0.395, 0.5496, 0.7383], ["O", 0.6592, 0.3654, 0.9587], ["O", 0.5341, 0.0247, 0.9622], ["O", 0.34, 0.948, 0.9158], ["O", 0.5903, 0.8412, 0.8938], ["O", 0.5736, 0.0268, 0.7949], ["Mg", 0.1653, 0.167, 0.6509], ["O", 0.8688, 0.4662, 0.789], ["O", 0.8311, 0.1916, 0.6291], ["La", 0.781, 0.9867, 0.6572], ["O", 0.3273, 0.1527, 0.9593], ["O", 0.9876, 0.9807, 0.6315], ["O", 0.5841, 0.5307, 0.7136], ["O", 0.0703, 0.3646, 0.804], ["O", 0.3248, 0.7026, 0.9605], ["La", 0.7542, 0.8079, 0.7244], ["La", 0.7086, 0.5922, 0.9383], ["O", 0.1288, 0.8675, 0.8726], ["La", 0.1021, 0.8313, 0.7418], ["La", 0.4477, 0.6605, 0.929], ["O", 0.0659, 0.5437, 0.852], ["O", 0.7172, 0.8936, 0.8276], ["O", 0.8082, 0.227, 0.9097], ["La", 0.5795, 0.982, 0.8465], ["O", 0.2631, 0.3049, 0.7468], ["La", 0.042, 0.3878, 0.925], ["O", 0.2748, 0.3293, 0.8489], ["O", 0.5067, 0.6621, 0.6155], ["O", 0.8842, 0.1842, 0.7554], ["O", 0.334, 0.1785, 0.6301], ["La", 0.9159, 0.6179, 0.8706], ["La", 0.398, 0.188, 0.7262], ["O", 0.775, 0.6109, 0.6274], ["O", 0.3909, 0.1746, 0.819], ["Mg", 0.3457, 0.8863, 0.9527], ["La", 0.2562, 0.7705, 0.8849], ["O", 0.1732, 0.8501, 0.6296], ["La", 0.6228, 0.6727, 0.7982], ["La", 0.8915, 0.1071, 0.8019], ["O", 0.4822, 0.5031, 0.9595], ["O", 0.0591, 0.1622, 0.908], ["La", 0.0496, 0.1736, 0.7188], ["Mg", 0.3332, 0.3191, 0.9451], ["La", 0.5423, 0.1768, 0.9257], ["Mg", 0.0392, 0.6568, 0.9504], ["Mg", 0.9313, 0.406, 0.8248], ["Mg", 0.7631, 0.2669, 0.8717], ["La", 0.9754, 0.7555, 0.6574], ["La", 0.1985, 0.6489, 0.6956], ["La", 0.7247, 0.7651, 0.8667], ["O", 0.9811, 0.0086, 0.96], ["La", 0.364, 0.8135, 0.7833], ["O", 0.7594, 0.4118, 0.8464], ["La", 0.2923, 0.3012, 0.7973], ["O", 0.1822, 0.3435, 0.6297], ["O", 0.9892, 0.9446, 0.7276], ["O", 0.0318, 0.5741, 0.6575], ["O", 0.7516, 0.7678, 0.6743], ["O", 0.8669, 0.8367, 0.9087], ["O", 0.5784, 0.7931, 0.7547], ["O", 0.1272, 0.7863, 0.7912], ["O", 0.2639, 0.5053, 0.8975], ["O", 0.5138, 0.9785, 0.6301], ["O", 0.1741, 0.8431, 0.6906], ["La", 0.6285, 0.056, 0.7369], ["O", 0.5503, 0.4352, 0.7817], ["O", 0.4081, 0.6278, 0.6895], ["O", 0.265, 0.1667, 0.6876], ["O", 0.5159, 0.1077, 0.6988], ["O", 0.8867, 0.6748, 0.9653], ["O", 0.5606, 0.1613, 0.8747], ["O", 0.9974, 0.477, 0.9641], ["O", 0.3565, 0.7986, 0.8368], ["O", 0.6321, 0.2574, 0.7509], ["Mg", 0.2242, 0.3025, 0.8881], ["O", 0.348, 0.9787, 0.7501], ["La", 0.2687, 0.5329, 0.8389], ["La", 0.6172, 0.2596, 0.8009], ["O", 0.9694, 0.5929, 0.7287], ["O", 0.6843, 0.5422, 0.8912], ["O", 0.248, 0.6508, 0.7448], ["O", 0.8202, 0.7051, 0.7673], ["La", 0.7361, 0.4929, 0.7436], ["La", 0.5087, 0.3594, 0.8625], ["La", 0.1231, 0.9883, 0.9244], ["O", 0.38, 0.2887, 0.9062], ["O", 0.9985, 0.1536, 0.6718], ["O", 0.0871, 0.0826, 0.8028], ["O", 0.1637, 0.8459, 0.9633], ["La", 0.3652, 0.022, 0.6604], ["O", 0.0821, 0.404, 0.7071], ["Mg", 0.9228, 0.6637, 0.7977], ["O", 0.6578, 0.8062, 0.9578], ["La", 0.0258, 0.4389, 0.758], ["La", 0.8153, 0.0012, 0.9267], ["La", 0.0102, 0.359, 0.6569], ["O", 0.0524, 0.6218, 0.9113], ["O", 0.7551, 0.0012, 0.7042], ["O", 0.8033, 0.1994, 0.836], ["O", 0.5385, 0.5815, 0.8431]]}, "definitions": "The barrier for holes is the channel's valence edge less the insulator's, and that for electrons is the insulator's conduction edge less the channel's. By our own rule, the glass's valence edge passes over one filled level for every 20 anions, which in oxides usually puts it 0.2 to 0.7 eV under the highest, and with nitrogen can put it further. Its conduction edge passes over up to as many empty levels that are spread over fewer than ten atoms.", "run_times": ["r²SCAN and HSE06 on the channel's crystal (4 atoms): 11 s on 16 vCPUs (Intel Xeon).", "melt, quench and vibrations of the glass with PET-MAD, 6 runs (96 atoms): 672 to 782 s each on 4 vCPUs (Intel Xeon).", "r²SCAN relaxation of the glass in the DFT code, 6 runs (96 atoms): 94 to 1,003 s each on 16 vCPUs (AMD EPYC).", "levels of the glass in the DFT code, once with HSE06 and twice with dielectric-dependent PBE0, 6 runs (96 atoms): 298 to 543 s each on 16 vCPUs (AMD EPYC, Intel Xeon).", "melt and quench of the insulator on the channel with PET-MAD, 10 runs (273 atoms): 1,064 to 3,438 s each on 16 vCPUs (AMD EPYC).", "r²SCAN relaxation of the stack in the DFT code, 10 runs (363 atoms): 436 to 802 s each on 16 vCPUs (AMD EPYC, Intel Xeon)."]}